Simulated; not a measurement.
{"what": "The passage of one Li atom through monolayer InSe with no defect.", "series": ["Metals through monolayer InSe with no defect (the metal changes)", "Li through openings in monolayer InSe (the opening changes)", "Li through sheets with no defect (the sheet changes)"], "method": "Plane-wave PAW DFT in our DFT code, with a smooth cutoff about 450 eV, Gaussian smearing of 0.01 eV, a dipole correction and a search for lower electronic states at each minimum and top. Structures, and every value that names no other method, are from r²SCAN+rVV10 on Γ alone, at its own lattice constant. The values of HSE06+rVV10, rev-vdW-DF2, RPBE are single points at those structures, and not their own minima or saddles. HSE06's rVV10 has our DFT code's own fitted damping. RPBE has no dispersion. Each value under energies includes the change that r²SCAN+rVV10 gave on a Γ-centred 3×3 k-mesh. The periodic cell is neutral, with one guest, and the sheet free-standing, with no substrate, metal film or field. Energies are static, with no zero-point or thermal terms, and with collinear spin and no spin–orbit coupling.", "search": "The learned potential PET-MAD-S 1.6 proposed the structures: it dropped the atom on up to ten spots of each face (or of one, where they're alike) and put it at 16 random places in the sheet, all within 2.9 Å of the cell's middle, and relaxed 3 ways through, of which 2 had their minima relaxed in DFT. The minima and tops given here were then relaxed in r²SCAN+rVV10, with every atom free and the cell fixed, the tops by a climbing elastic band. The atom was also dropped on any of the usual sites that those lacked in r²SCAN+rVV10 itself. The path is the lowest over all those hops, which may be joined through copies by symmetry. Hops that looked far lower than the highest weren't climbed. No path was tried on which the atom stays behind in place of one of the sheet's, so a lower route may exist. The landings and the path were chosen on the coarser k-mesh. In choosing the deepest minimum, one more within 0.15 eV of the lowest was also compared on the finer one.", "lab_check": "The barriers are unchecked, as we found no measured one for a metal's passage through a known opening. Against related measurements, mostly on supported sheets or bulk crystals, r²SCAN+rVV10 missed two of our marks. Taking a top under the free atom's energy plus 0.3 eV as passable, it gave 4 of 5 reported outcomes (3 of them inferred with DFT's help), but not the only one that was blocked, Au at bilayer silica. For K on graphene it gave a binding 46% (0.46 eV) stronger, and a height just over 7% lower, than those on graphite, against marks of 25% and 7%. It met our marks on 6 bond lengths in graphene's holes (1.2% off on average; 4 are EXAFS fits of N-doped carbon powders) and on adatoms' sites and magnetism (5 of 6 right, but not Co's site).", "known_errors": "The search can miss a lower path or minimum. A second one, with other random starts and twice the effort, moved 5 of 58 random cases' barriers by over 0.1 eV: one down by 0.4 eV (53%), and four up by 8 to 14%. Another learned potential led DFT to a barrier over 0.1 eV lower in 2 of 27 (by 4 to 5%), and to such a deeper minimum in 1 of 28 (by 7% of its binding). Cells about twice as large moved 10 barriers by 0.05 eV on average (1.5% of their mean, but 45% of the smallest), and their binding energies by up to 7%, though the cases that depend most on the k-mesh weren't among them. In 4 cases VASP, on the same structures, differed by up to 0.02 eV in the barrier (at most 8%) and up to 0.13 eV in the binding energy (29% of that one).", "definitions": "A minimum counts if the guest has pulled none of the sheet's atoms from its place, or else only where no other was found. A landing is the lowest such one that an atom dropped from that side relaxed into, which can lie within the sheet, or at which the proposed paths stopped at over 3.2 Å from the middle on that side, if the way from there has the same top. A barrier is the path's top over that landing, so it leaves out the energy to get away again afterwards. The binding energy is the free atom's and the empty sheet's, less that of the deepest minimum that counts, which needn't lie on the path. A height is over the sheet's middle plane, as that lies about the atom. The solid metal is bcc Li. An atom is out of its place if it has lost over half of its bonds or, except at a landing, if the guest has taken its site. Such exchanges weren't searched for, and can lie much deeper.", "doubts": ["Some of these results are doubtful; see the notes after them."], "empty_sheet": {"cell": "In32Se32", "unstrained_lattice_constant_A": 4.007, "faces_are_alike": true, "widest_straight_channel_radius_to_the_nuclei_A": 2.31, "cell_moment_muB": {"r²SCAN+rVV10": 0.0, "HSE06+rVV10": 0.0, "rev-vdW-DF2": 0.0, "RPBE": 0.0}, "highest_filled_and_lowest_empty_level_from_the_upper_vacuum_eV": {"r²SCAN+rVV10": [-6.32, -4.19], "HSE06+rVV10": [-6.59, -4.11]}}, "free_atom_moment_muB": {"r²SCAN+rVV10": 1.0, "HSE06+rVV10": 1.0, "rev-vdW-DF2": 1.0, "RPBE": 1.0}, "energies": {"barrier_from_above_eV": {"r²SCAN+rVV10": 1.16, "HSE06+rVV10": 1.1, "rev-vdW-DF2": 1.1, "RPBE": 1.14}, "binding_energy_eV": {"r²SCAN+rVV10": 1.59, "HSE06+rVV10": 1.53, "rev-vdW-DF2": 1.79, "RPBE": 1.44}, "top_over_the_free_atom_eV": {"r²SCAN+rVV10": -0.43, "HSE06+rVV10": -0.43, "rev-vdW-DF2": -0.68, "RPBE": -0.3}, "deepest_minimum_over_the_solid_metal_eV": {"r²SCAN+rVV10": 0.03}, "top_over_the_solid_metal_eV": {"r²SCAN+rVV10": 1.19}}, "agreement": {"barrier_from_above": "The 4 functionals span 0.06 eV (5% of r²SCAN+rVV10's value), and agree on the sign.", "binding_energy": "The 4 functionals span 0.35 eV (22% of r²SCAN+rVV10's value), and agree on the sign.", "top_over_the_free_atom": "The 4 functionals span 0.38 eV (88% of r²SCAN+rVV10's value), and agree on the sign."}, "rates": {"about": "log₁₀ of the passages a second of an atom at the upper landing, by Arrhenius's law with an assumed, and not calculated, attempt frequency of 10¹³ per second. It leaves out getting away on the far side, and the atom's leaving by easier ways.", "at_100_C": {"r²SCAN+rVV10": -2.7, "HSE06+rVV10": -1.9, "rev-vdW-DF2": -1.9, "RPBE": -2.4, "spread_in_decades": 0.8}, "at_400_C": {"r²SCAN+rVV10": 4.3, "HSE06+rVV10": 4.8, "rev-vdW-DF2": 4.8, "RPBE": 4.5, "spread_in_decades": 0.4}}, "landing_from_above": {"height_A": 3.89, "nearest_neighbours_A": {"Se": [2.58, 2.58, 2.58]}, "guest_hirshfeld_moment_muB": 0.01, "guest_bader_charge_e": 0.91, "largest_move_of_a_sheet_atom_A": 0.11, "cell_moment_muB": {"r²SCAN+rVV10": 1.0, "HSE06+rVV10": 1.0, "rev-vdW-DF2": 0.93, "RPBE": 0.98}, "about_the_moments": "On the finer k-mesh r²SCAN+rVV10 gives the cell 0.55 μB, so these moments, and the splitting of any levels, come partly from the coarser one.", "highest_filled_and_lowest_empty_level_from_the_upper_vacuum_eV": {"r²SCAN+rVV10": [-3.92, -3.86], "HSE06+rVV10": [-3.95, -3.81]}}, "top_of_the_path": {"height_A": -0.4, "nearest_neighbours_A": {"In": [2.69, 2.69, 2.91]}, "guest_hirshfeld_moment_muB": 0.01, "guest_bader_charge_e": 0.88, "largest_move_of_a_sheet_atom_A": 0.32, "cell_moment_muB": {"r²SCAN+rVV10": 1.0, "HSE06+rVV10": 1.0, "rev-vdW-DF2": 0.95, "RPBE": 0.99}, "about_the_moments": "On the finer k-mesh r²SCAN+rVV10 gives the cell 0.56 μB, so these moments, and the splitting of any levels, come partly from the coarser one.", "highest_filled_and_lowest_empty_level_from_the_upper_vacuum_eV": {"r²SCAN+rVV10": [-4.32, -4.25], "HSE06+rVV10": [-4.34, -4.19]}, "energy_of_bending_the_sheet_alone_eV": 0.44}, "path": {"about": "From above to below, in r²SCAN+rVV10, without the finer mesh. Energies count from the landing from above, and the images' include the smearing's entropy.", "steps": [{"minimum_eV": 0.0, "height_A": 3.89, "nearest_neighbours_A": {"Se": [2.58, 2.58, 2.58]}}, {"hop": "climbed", "top_eV": 1.2, "images_height_A": [3.89, 3.1, 2.15, 1.28, 0.42, -0.4, -1.28, -2.79, -3.89], "images_eV": [0.0, 0.32, 0.96, 1.13, 1.2, 1.2, 1.13, 0.54, 0.0], "images_cell_moment_muB": [1.0, 1.0, 1.0, 1.0, 1.0, 1.0, 1.0, 1.0, 1.0]}, {"minimum_eV": 0.0, "height_A": -3.89, "nearest_neighbours_A": {"Se": [2.58, 2.58, 2.58]}}]}, "structures": {"about": "Cartesian positions in Å, from r²SCAN+rVV10, of the guest and of 24 of the sheet's atoms about its way.", "cell": [[16.03, 0.0, 0.0], [-8.015, 13.882, 0.0], [0.0, 0.0, 19.0]], "empty": ["In 0.00 2.31 1.39", "In 0.00 2.31 -1.39", "Se 2.00 1.16 2.67", "Se 2.00 1.16 -2.67", "Se 0.00 4.63 2.67", "Se 0.00 4.63 -2.67", "In 2.00 -1.16 1.39", "In 2.00 -1.16 -1.39", "Se 4.01 -2.31 2.67", "Se 4.01 -2.31 -2.67", "In 4.01 2.31 1.39", "In 4.01 2.31 -1.39", "Se -4.01 -2.31 2.67", "Se -4.01 -2.31 -2.67", "In -4.01 2.31 1.39", "In -4.01 2.31 -1.39", "Se -2.00 1.16 2.67", "Se -2.00 1.16 -2.67", "In 0.00 -4.63 1.39", "In 0.00 -4.63 -1.39", "In -2.00 -1.16 1.39", "In -2.00 -1.16 -1.39", "Se 0.00 -2.31 2.67", "Se 0.00 -2.31 -2.67"], "landing_from_above": ["Li 0.00 0.00 3.82", "In 0.00 2.37 1.30", "In 0.00 2.33 -1.48", "Se 1.97 1.14 2.62", "Se 2.02 1.16 -2.71", "Se 0.00 4.61 2.67", "Se 0.00 4.66 -2.69", "In 2.05 -1.19 1.30", "In 2.01 -1.16 -1.48", "Se 4.00 -2.31 2.67", "Se 4.03 -2.33 -2.69", "In 4.07 2.35 1.40", "In 4.00 2.31 -1.40", "Se -4.00 -2.31 2.67", "Se -4.03 -2.33 -2.69", "In -4.07 2.35 1.40", "In -4.00 2.31 -1.40", "Se -1.97 1.14 2.62", "Se -2.02 1.16 -2.71", "In 0.00 -4.70 1.40", "In 0.00 -4.62 -1.40", "In -2.05 -1.19 1.30", "In -2.01 -1.16 -1.48", "Se 0.00 -2.28 2.62", "Se 0.00 -2.33 -2.71"], "top_of_the_path": ["Li -0.27 0.16 -0.38", "In 0.08 2.45 1.43", "In 0.10 2.61 -1.42", "Se 2.03 1.18 2.68", "Se 1.99 1.17 -2.60", "Se 0.00 4.70 2.72", "Se 0.00 4.78 -2.79", "In 2.01 -1.16 1.44", "In 2.09 -1.21 -1.40", "Se 4.00 -2.31 2.67", "Se 4.03 -2.33 -2.70", "In 4.05 2.33 1.40", "In 4.05 2.32 -1.38", "Se -4.07 -2.35 2.72", "Se -4.14 -2.39 -2.79", "In -4.04 2.33 1.41", "In -4.03 2.32 -1.36", "Se -1.96 1.13 2.50", "Se -1.91 1.10 -2.40", "In 0.01 -4.67 1.40", "In 0.01 -4.67 -1.38", "In -2.08 -1.30 1.43", "In -2.20 -1.40 -1.42", "Se 0.00 -2.35 2.68", "Se -0.01 -2.31 -2.61"]}, "notes_on_the_results": {"doubts": ["The finer k-mesh moved r²SCAN+rVV10's binding energy from 1.87 to 1.59 eV, so it probably depends on the cell's size too. On that mesh the guest leaves a band partly filled, which at this coverage costs an energy that a lone atom wouldn't pay."]}, "run_times": ["relaxation with r²SCAN+rVV10 in our DFT code (4 atoms): 9 s on 8 vCPUs (AMD EPYC).", "starting structures, relaxed by the learned potential PET-MAD-S 1.6 (64 atoms): 29 s on 4 vCPUs (AMD EPYC).", "r²SCAN+rVV10 relaxations in our DFT code, with searches for lower electronic states, 7 runs (64 to 65 atoms): 48 to 197 s each on 16 vCPUs (AMD EPYC).", "a search for resting places and paths, by the learned potential PET-MAD-S 1.6 (65 atoms): 341 s on 8 vCPUs (AMD EPYC).", "r²SCAN+rVV10 climbing elastic band in our DFT code, with a search for lower electronic states at its top, 2 runs (65 atoms): 463 to 768 s each on 16 vCPUs (AMD EPYC).", "single points in our DFT code, with searches for lower electronic states, by r²SCAN+rVV10, rev-vdW-DF2, RPBE, 5 runs (1 to 65 atoms): 48 to 771 s each on 16 vCPUs (AMD EPYC, Intel Xeon 6975P-C).", "HSE06+rVV10 single point in our DFT code, started from r²SCAN+rVV10's, with searches for lower electronic states, 4 runs (1 to 65 atoms): 12 to 27 s each on one H200.", "single points in our DFT code, with searches for lower electronic states, by r²SCAN+rVV10 (64 atoms): 73 s on 16 vCPUs (AMD EPYC).", "r²SCAN+rVV10 relaxation of the solid metal in our DFT code (1 atoms): 15 s on 8 vCPUs (AMD EPYC)."]}